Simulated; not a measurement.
{"material": "WSeS on PtTe₂", "family": "stacked monolayers of transition-metal dichalcogenides", "design": {"first": "PtTe2", "second": "WSeS"}, "what": "The band offsets of one monolayer on another. The barrier for an electron is the second sheet's conduction edge less the first's, and for a hole the first's valence edge less the second's. Where a sheet's two faces are of different elements, the one named last faces the other sheet. A polar sheet's free structure may be given either way up. No sheet's stability was tested. Structures are Cartesian, in Å.", "method": "Each free sheet is relaxed in r²SCAN+rVV10 within its structure type, after a rough relaxation in PBEsol. Its band edges against the vacuum are HSE06's, with r²SCAN's shift by spin–orbit coupling. A slightly strained common cell, relaxed in r²SCAN+rVV10, adds the dipole that joining makes. It stands for a twisted or incommensurate stack, on which the spacing and binding depend. The sheets' mixing of states and screening of each other are left out, as are excitons, and an alloy is one ordered cell. All is in VASP, without spin polarisation.", "check_against_measurements": {"summary": "Five measured barriers for electrons, all between dichalcogenides of Mo, W or Pt, were missed by 0.07 eV on average, and the difference between two that share a sheet by 0.13 eV, against 0.29 for predicting no change. Three are differences of excitons' energies that neglect their binding, so are probably too small (Baranowski 2017, Catanzaro 2023, Zhao 2024), one is converted from a valence offset (Li 2021, with Goryca 2019's gaps), and the only one from tunnelling spectra was missed by 0.26 eV (Zhang 2025). No polar sheet, no sheet of Zr, Hf or Pd, and no gap or binding energy was checked.", "properties": {"barrier for electrons": {"bar": "missed, with only five measured junctions and four independent changes, where it asks for six of each (their error in a change was 0.13 eV, against 0.29 for predicting none)", "least_change_taken_as_resolved": "0.3 eV"}}, "failed": {"barrier for holes": "an error in a change of 1.12 eV, against a bar of 0.35 and 1.07 for predicting no change, mostly through three doubtful measurements among nine"}}, "caution": "Some of these results are doubtful; see the notes after them.", "first": {"name": "PtTe2", "formula": "PtTe2", "structure_type": "octahedra, like CdI₂", "edges_against_the_facing_vacuum_eV": {"r2SCAN": {"valence": -4.886, "conduction": -4.085}, "HSE06": {"valence": -4.987, "conduction": -3.945}, "HSE06_with_spin_orbit_shift": {"valence": -4.587, "conduction": -3.94}}, "edges_in_this_cell's_zone": ["Γ", "0.79 Å⁻¹ from Γ"], "gap_eV": 0.646, "least_direct_gap_eV": 1.376, "vacuum_rise_from_far_to_facing_side_eV": 0.0, "before_relaxing": {"symbols": ["Te", "Pt", "Te"], "cell": [[3.9182, 0.0, 0.0], [-1.9591, 3.393261, 0.0], [0.0, 0.0, 17.092035]], "positions": [[0.0, 2.262174, 7.0], [0.0, 0.0, 8.546017], [1.9591, 1.131087, 10.092035]]}, "relaxed": {"symbols": ["Te", "Pt", "Te"], "cell": [[3.96068, 0.0, 0.0], [-1.98034, 3.43005, 0.0], [0.0, 0.0, 16.809308]], "positions": [[-0.0, 2.2867, 7.0], [-0.0, 0.0, 8.404654], [1.98034, 1.14335, 9.809308]]}}, "second": {"name": "WSeS", "formula": "WSeS", "structure_type": "trigonal prisms, like MoS₂", "edges_against_the_facing_vacuum_eV": {"r2SCAN": {"valence": -5.966, "conduction": -4.127}, "HSE06": {"valence": -6.168, "conduction": -3.981}, "HSE06_with_spin_orbit_shift": {"valence": -5.938, "conduction": -4.034}}, "edges_in_this_cell's_zone": ["K", "K"], "gap_eV": 1.904, "least_direct_gap_eV": 1.904, "vacuum_rise_from_far_to_facing_side_eV": 0.709, "before_relaxing": {"symbols": ["S", "W", "Se"], "cell": [[3.1702, 0.0, 0.0], [-1.5851, 2.745474, 0.0], [0.0, 0.0, 17.387262]], "positions": [[0.0, 1.830316, 7.0], [0.0, 0.0, 8.583144], [0.0, 1.830316, 10.387262]]}, "relaxed": {"symbols": ["S", "W", "Se"], "cell": [[3.237731, 0.0, 0.0], [-1.618866, 2.803957, 0.0], [0.0, 0.0, 17.230382]], "positions": [[-0.0, 1.869305, 7.0], [-0.0, 0.0, 8.529773], [-0.0, 1.869305, 10.230382]]}}, "alignment": "type II, with electrons in WSeS and holes in PtTe₂, 0.64 eV apart", "barriers_from_first_into_second_eV": {"electron": -0.009, "hole": 1.267}, "stack": {"principal_strains": [[-0.0087, -0.0087], [0.009, 0.009]], "spacing_A": 3.585, "rigid_binding_meV_per_A2": 15.79, "rise_of_second_sheet_by_the_dipole_eV": 0.085, "before_relaxing": {"symbols": ["Te", "Pt", "Te", "Te", "Pt", "Te", "Te", "Pt", "Te", "Te", "Pt", "Te", "Te", "Pt", "Te", "Te", "Pt", "Te", "Te", "Pt", "Te", "Te", "Pt", "Te", "Te", "Pt", "Te", "S", "W", "Se", "S", "W", "Se", "S", "W", "Se", "S", "W", "Se", "S", "W", "Se", "S", "W", "Se", "S", "W", "Se", "S", "W", "Se", "S", "W", "Se", "S", "W", "Se", "S", "W", "Se", "S", "W", "Se", "S", "W", "Se"], "cell": [[11.778382, 0.0, 0.0], [-5.889191, 10.20038, 0.0], [0.0, 0.0, 23.53169]], "positions": [[-0.0, 2.266751, 7.0], [0.0, 0.0, 8.404654], [1.963064, 1.133376, 9.809308], [-1.963064, 5.666878, 7.0], [-1.963064, 3.400127, 8.404654], [-0.0, 4.533502, 9.809308], [-3.926128, 9.067004, 7.0], [-3.926128, 6.800253, 8.404654], [-1.963064, 7.933629, 9.809308], [3.926127, 2.266751, 7.0], [3.926127, 0.0, 8.404654], [5.889191, 1.133376, 9.809308], [1.963063, 5.666878, 7.0], [1.963063, 3.400127, 8.404654], [3.926127, 4.533502, 9.809308], [-0.0, 9.067004, 7.0], [-0.0, 6.800253, 8.404654], [1.963063, 7.933629, 9.809308], [7.852255, 2.266751, 7.0], [7.852255, 0.0, 8.404654], [9.815318, 1.133376, 9.809308], [5.889191, 5.666878, 7.0], [5.889191, 3.400127, 8.404654], [7.852254, 4.533502, 9.809308], [3.926127, 9.067004, 7.0], [3.926127, 6.800253, 8.404654], [5.889191, 7.933629, 9.809308], [8.464264, 1.216193, 13.301308], [9.823308, 2.523934, 14.831081], [8.464264, 1.216193, 16.53169], [6.19919, 3.570127, 13.301308], [7.558235, 4.877868, 14.831081], [6.19919, 3.570127, 16.53169], [5.293161, 0.431548, 13.301308], [6.652206, 1.739289, 14.831081], [5.293161, 0.431548, 16.53169], [3.934117, 5.92406, 13.301308], [5.293161, 7.231801, 14.831081], [3.934117, 5.92406, 16.53169], [3.028088, 2.785482, 13.301308], [4.387132, 4.093223, 14.831081], [3.028088, 2.785482, 16.53169], [-3.767133, 9.847283, 13.301308], [3.481103, 0.954645, 14.831081], [-3.767133, 9.847283, 16.53169], [1.669043, 8.277994, 13.301308], [3.028088, 9.585735, 14.831081], [1.669043, 8.277994, 16.53169], [0.763014, 5.139416, 13.301308], [2.122058, 6.447157, 14.831081], [0.763014, 5.139416, 16.53169], [-0.143015, 2.000837, 13.301308], [1.216029, 3.308578, 14.831081], [-0.143015, 2.000837, 16.53169], [4.840146, 9.062639, 13.301308], [0.31, 0.17, 14.831081], [4.840146, 9.062639, 16.53169], [-1.50206, 7.493349, 13.301308], [-0.143015, 8.80109, 14.831081], [-1.50206, 7.493349, 16.53169], [9.370293, 4.354771, 13.301308], [-1.049044, 5.662512, 14.831081], [9.370293, 4.354771, 16.53169], [7.10522, 6.708705, 13.301308], [-3.314118, 8.016446, 14.831081], [7.10522, 6.708705, 16.53169]]}, "relaxed": {"symbols": ["Te", "Pt", "Te", "Te", "Pt", "Te", "Te", "Pt", "Te", "Te", "Pt", "Te", "Te", "Pt", "Te", "Te", "Pt", "Te", "Te", "Pt", "Te", "Te", "Pt", "Te", "Te", "Pt", "Te", "S", "W", "Se", "S", "W", "Se", "S", "W", "Se", "S", "W", "Se", "S", "W", "Se", "S", "W", "Se", "S", "W", "Se", "S", "W", "Se", "S", "W", "Se", "S", "W", "Se", "S", "W", "Se", "S", "W", "Se", "S", "W", "Se"], "cell": [[11.778382, 0.0, 0.0], [-5.889191, 10.20038, 0.0], [0.0, 0.0, 23.643454]], "positions": [[-0.00027, 2.2663, 7.001653], [0.000268, -2.3e-05, 8.424178], [1.963145, 1.136524, 9.846435], [-1.962977, 5.665976, 7.001633], [9.814451, 3.400279, 8.422796], [-0.005287, 4.52976, 9.843041], [-3.925665, 9.067132, 7.001316], [7.851668, 6.79995, 8.421757], [-1.967294, 7.937446, 9.839512], [3.926109, 2.268278, 7.001091], [3.926218, 0.001247, 8.422645], [5.892971, 1.13858, 9.842753], [1.963085, 5.66737, 7.001947], [1.963324, 3.399947, 8.42332], [3.927297, 4.53124, 9.846804], [-0.000137, 9.066895, 7.002367], [-0.000431, 6.799585, 8.424023], [1.966854, 7.929727, 9.837754], [7.850885, 2.266548, 7.000859], [7.853011, 0.000449, 8.422432], [9.817787, 1.132489, 9.845634], [5.889929, 5.666171, 7.0], [5.889664, 3.400711, 8.42293], [7.849473, 4.534008, 9.847701], [3.927305, 9.067032, 7.001363], [3.926729, 6.799004, 8.421622], [5.89084, 7.931445, 9.846428], [8.459559, 1.21488, 13.428554], [9.82363, 2.523327, 14.946506], [8.464168, 1.216749, 16.639356], [6.196446, 3.570022, 13.421997], [7.558687, 4.876795, 14.946262], [6.198854, 3.57053, 16.637719], [5.290549, 0.426995, 13.433875], [6.650001, 1.739527, 14.948961], [5.292006, 0.43261, 16.640808], [3.934322, 5.929351, 13.426918], [5.293441, 7.233362, 14.947744], [3.934906, 5.924573, 16.639043], [3.028319, 2.788121, 13.424797], [4.386666, 4.094289, 14.947151], [3.028239, 2.785704, 16.638381], [-3.76652, 9.84269, 13.426958], [3.478917, 0.954452, 14.948759], [-3.767784, 9.846946, 16.638725], [1.666219, 8.280866, 13.440295], [3.027535, 9.586631, 14.951614], [1.66988, 8.277838, 16.643454], [0.767212, 5.144106, 13.433574], [2.123615, 6.449069, 14.952258], [0.76419, 5.139269, 16.640701], [-0.142655, 2.001405, 13.423894], [1.216916, 3.308472, 14.948267], [-0.143019, 2.00039, 16.637914], [4.837149, 9.064122, 13.426954], [0.309984, 0.170008, 14.947093], [4.840332, 9.062865, 16.639264], [-1.496878, 7.489505, 13.437579], [-0.143782, 8.800562, 14.956059], [-1.502723, 7.492458, 16.642433], [-2.405128, 4.354149, 13.425899], [-1.048047, 5.660554, 14.952411], [-2.408395, 4.353612, 16.638799], [7.106301, 6.707586, 13.424342], [-3.313414, 8.014716, 14.949391], [7.105431, 6.708472, 16.637608]]}}, "notes_on_the_results": {"warnings": ["One barrier is too near zero for this method to settle the type of alignment."]}, "run_times": ["r²SCAN+rVV10 relaxation of a free sheet in VASP, on 8×8 k-points (3 atoms): 242 s on 16 vCPUs (AMD EPYC).", "r²SCAN and HSE06 bands of a free sheet in VASP, on 12×12 k-points (3 atoms): 158 s on 16 vCPUs (Intel Xeon).", "r²SCAN bands of a free sheet with spin–orbit coupling in VASP, on 24×24 k-points (3 atoms): 163 s on 16 vCPUs (Intel Xeon).", "r²SCAN+rVV10 relaxation of a free sheet in VASP, on 10×10 k-points (3 atoms): 328 s on 16 vCPUs (Intel Xeon).", "r²SCAN and HSE06 bands of a free sheet in VASP, on 18×18 k-points (3 atoms): 591 s on 16 vCPUs (AMD EPYC).", "r²SCAN bands of a free sheet with spin–orbit coupling in VASP, on 36×36 k-points (3 atoms): 524 s on 16 vCPUs (AMD EPYC).", "r²SCAN+rVV10 search for the stack's spacing in VASP, on 2×2 k-points (66 atoms): 2,005 s on 60 vCPUs (AMD EPYC).", "r²SCAN+rVV10 relaxation of the stack in VASP, on 2×2 k-points (66 atoms): 1,945 s on 60 vCPUs (AMD EPYC).", "r²SCAN+rVV10 energy and dipole of the stack in VASP, on 2×2 k-points (66 atoms): 725 s on 60 vCPUs (AMD EPYC).", "r²SCAN+rVV10 energy and dipole of the stack's lower sheet in VASP, on 2×2 k-points (27 atoms): 413 s on 60 vCPUs (AMD EPYC).", "r²SCAN+rVV10 energy and dipole of the stack's upper sheet in VASP, on 2×2 k-points (39 atoms): 325 s on 60 vCPUs (AMD EPYC)."]}